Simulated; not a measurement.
{"formula": "K2UAs2O9", "space_group": "Pmmn", "property": "relaxed structure and formation energy", "method": {"name": "r²SCAN", "program": "dft", "known_error": "On compounds of Pa to Cm in our tests, with or without rVV10, it missed over 50 measured formation enthalpies by 0.07 to 0.08 eV per atom and 147 volumes by 2.2% on average. Its competing phases and elements may have used any of our builds. Put on one zero, their energies agreed within 0.13 meV per atom in nine of ten, but about one magnetic run in fifty ended in another state."}, "notes": ["A learned potential took the relaxation's first steps, and DFT finished it. No distortion of lower symmetry was looked for, except any that an order of spins or orbitals brings, so the crystal may be unstable against one.", "The values with spin–orbit coupling rest on a further run, with no atom moved. All the others leave it out. With Pa to Cm we haven't tested the coupling's effect on the formation energy against measurement, and it can differ much between functionals and between programs.", "The hull is built from a list of measured and predicted phases of these elements, in the same method. Most of those were relaxed by a learned potential and then loosely by DFT, which in a few left the potential's cell as it was.", "In our tests the cohesive energies of Th to Cm missed by up to 1 eV per atom.", "A label such as K1 counts that element's sites, in the structure's order.", "The formation energy is relative to bcc K, α-U, black As (not its usual form) and O₂ molecules.", "Our list of phases has no other structure of this formula, so none was compared.", "Uranium has no stable isotope, so this crystal is radioactive.", "Where empty 5f levels set the gap, that in r²SCAN can be far narrower than a hybrid functional's, and we haven't tested it against measurement.", "With spin–orbit coupling a gap in r²SCAN is usually too narrow, so it needn't be nearer the real one than the gap without."], "caution": "Some of these results are doubtful; see the notes after them.", "structure": {"origin_choice": 2, "cell": {"a": 12.572, "b": 13.381, "c": 5.586}, "sites": [["K", "4e", 0.25, 0.0836, 0.4924], ["K", "4f", 0.5804, 0.25, 0.4787], ["U", "4c", 0, 0, 0], ["As", "4e", 0.25, 0.631, 0.0358], ["As", "4f", 0.1212, 0.25, 0.0095], ["O", "2a", 0.25, 0.25, 0.1422], ["O", "2b", 0.25, 0.75, 0.1765], ["O", "4e", 0.25, 0.6395, 0.7443], ["O", "4f", 0.1252, 0.25, 0.7168], ["O", "8g", 0.0647, 0.1497, 0.1435], ["O", "8g", 0.0731, 0.0181, 0.7284], ["O", "8g", 0.1418, 0.5799, 0.168]], "relaxed_in": "r²SCAN", "before_relaxation": {"source": "a calculated one from the Materials Project", "space_group": "Pmmn", "origin_choice": 2, "cell": {"a": 12.77, "b": 13.511, "c": 5.794}, "sites": [["K", "4e", 0.25, 0.0793, 0.4955], ["K", "4f", 0.5787, 0.25, 0.4835], ["U", "4c", 0, 0, 0], ["As", "4e", 0.25, 0.6303, 0.0216], ["As", "4f", 0.1214, 0.25, 0.0047], ["O", "2a", 0.25, 0.25, 0.1395], ["O", "2b", 0.25, 0.75, 0.1622], ["O", "4e", 0.25, 0.6383, 0.7348], ["O", "4f", 0.1257, 0.25, 0.717], ["O", "8g", 0.064, 0.1489, 0.1368], ["O", "8g", 0.0696, 0.0184, 0.7287], ["O", "8g", 0.1418, 0.5789, 0.154]]}}, "values": {"formation_energy_eV_per_atom": -2.171, "energy_above_hull_meV_per_atom": 0, "cohesive_energy_eV_per_atom": 4.92, "band_gap_eV": 2.83, "gap_is_direct": true, "least_direct_gap_eV": 2.83, "density_g_per_cm3": 4.31, "volume_Å3_per_atom": 16.78, "magnetic_order": "none", "formation_energy_with_spin_orbit_eV_per_atom": -2.179, "band_gap_with_spin_orbit_eV": 2.56, "least_direct_gap_with_spin_orbit_eV": 2.56, "dimensions_of_bonding": 3, "is_polar": false, "nearest_neighbours_Å": {"As–O": 1.63, "U–O": 1.79, "K–O": 2.73}, "neighbours": {"K1": "10 O at 2.73 to 3.30 Å", "K2": "8 O at 2.87 to 3.11 Å", "U": "6 O (2 at 1.79, 2 at 2.28 and 2 at 2.31 Å, the nearest two 180° apart) [UO₆ octahedron, uneven bonds]", "As1 and As2": "4 O at 1.63 to 1.78 Å [AsO₄ tetrahedron, angles 100 to 118°]", "O1 and O2": "2 As at 1.77 to 1.78 Å (127 to 131° apart) and 2 K at 2.87 to 2.96 Å", "O3": "1 As at 1.63 Å and 3 K (2 at 2.88 and 1 at 3.30 Å)", "O4": "1 As at 1.64 Å and 3 K (1 at 2.91 and 2 at 3.00 Å)", "O5 and O7": "1 As at 1.69 Å, 1 U at 2.28 to 2.31 Å and 2 K at 2.94 to 3.16 Å", "O6": "1 U at 1.79 Å and 1 K at 2.73 Å"}, "lowest_mixture_of_other_formulas": [{"formula": "KUO2(AsO4)", "space_group": "Cmme", "share_of_atoms": 0.643, "formation_energy_eV_per_atom": -2.429, "structure_is_from": "our own calculations"}, {"formula": "KAsO3", "space_group": "Pbcn", "share_of_atoms": 0.357, "formation_energy_eV_per_atom": -1.671, "structure_is_from": "the Materials Project"}], "energy_above_that_mixture_meV_per_atom": -13}, "notes_on_the_results": {"notes": ["Through its 6 O, U shares corners with 4 As. Through its 4 O, each As shares corners with 2 U and 1 As (As–O–As 127 to 131°). That count leaves out K.", "The relaxed crystal is itself among the listed phases, one from the Materials Project, and the Materials Project or the COD lists a sample in its space group.", "No moments survive from a start with parallel spins.", "The band gap is direct, at the zone-boundary point k = (0, 0, 0.5). Here k is in the reciprocal axes of the conventional cell.", "Its band edges weren't searched for again with spin–orbit coupling, so its gap with that may be too wide."]}, "run_times": {"relaxation_and_ground_state": ["The learned potential PET-OMat, first guess at the structure, which DFT may not use (56 atoms): 14 s on 4 vCPUs (AMD EPYC).", "r²SCAN single point, 2 runs (56 atoms): 21 s (40 k-points) and 28 s (12 k-points, spin-polarised) on 16 vCPUs (AMD EPYC).", "r²SCAN single point (56 atoms, 8 k-points): 36 s on 4 vCPUs (AMD EPYC).", "r²SCAN relaxation (56 atoms, 12 k-points, 8 steps): 3.4 min on 16 vCPUs (AMD EPYC).", "r²SCAN single point with band energies, 2 runs (56 atoms, 12 k-points): 22 s (bands at 11 k-points) and 51 s (bands at 57 k-points) on 16 vCPUs (AMD EPYC).", "r²SCAN+SOC single point with band energies (56 atoms, 8 k-points, bands at 9 k-points): 60 s on 16 vCPUs (AMD EPYC).", "Together these used 1.8 vCPU-hours."]}}